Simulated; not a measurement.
{"formula": "Ca2Ge", "space_group": "Pnma", "property": "relaxed structure and ground state", "method": {"name": "vdW-DF-cx", "program": "VASP 6.6.1", "in_general": "The crystal is relaxed with density functional theory in VASP, a plane-wave PAW code, using vdW-DF-cx, a nonlocal van der Waals functional, with spin. DFT starts from a learned potential's guess (PET-MAD or PET-OMat) where that lies near the starting structure, and from the starting structure too where the guess goes far. A few collinear magnetic orders are tried wherever a moment survives, and the relaxation keeps the starting symmetry unless such an order lowers it. All this is at 0 K, for perfectly ordered crystals, without zero-point energy, spin–orbit coupling or a Hubbard U. VASP gives the energies, forces and stresses, and our own optimiser moves the atoms and the cell, with the stress corrected for the finite cutoff.", "caveats": ["This is the usual orthorhombic Ca₂Ge. A hexagonal structure has also been reported, whose bonds are implausible."]}, "values": {"volume_Å3_per_atom": 26.96, "density_g_per_cm3": 3.14, "formation_energy_eV_per_atom": -0.682, "band_gap_eV": 0.25, "least_direct_gap_eV": 0.25, "magnetic_order": "none"}, "structure": {"cell": {"a": 7.508, "b": 4.813, "c": 8.952}, "sites": [["Ca", "4c", 0.019, 0.25, 0.1808], ["Ca", "4c", 0.1567, 0.25, 0.5751], ["Ge", "4c", 0.2522, 0.25, 0.8965]], "relaxed_in": "vdW-DF-cx", "starting_structure": "a calculated one from the Materials Project", "before_relaxation": {"space_group": "Pnma", "cell": {"a": 7.649, "b": 4.851, "c": 9.014}, "sites": [["Ca", "4c", 0.0182, 0.25, 0.1783], ["Ca", "4c", 0.1544, 0.25, 0.5762], ["Ge", "4c", 0.2535, 0.25, 0.8978]]}}, "notes_on_the_results": {"notes": ["Relaxed Ca₂Ge: space group Pnma, 12 atoms in the primitive cell, 26.96 Å³ per atom, 3.14 g/cm³", "Neighbours: Ca1 has 5 Ge (1 at 3.09, 2 at 3.23 and 2 at 3.53 Å) and 10 Ca at 3.51 to 4.04 Å. Ca2 has 4 Ge (3 at 2.97 and 1 at 3.05 Å) and 8 Ca at 3.51 to 3.68 Å. Ge has 9 Ca at 2.97 to 3.53 Å.", "Formation energy: −0.682 eV per atom, from fcc Ca (space group Fm-3m) and Ge (space group Fd-3m).", "Magnetism: no moments survive from a start with parallel spins.", "Band gap (vdW-DF-cx): 0.25 eV, direct, at Γ."]}, "run_times": {"this_calculation": ["VASP, vdW-DF-cx single point, 2 runs (12 atoms): 68 s (16 k-points, spin-polarised, light settings) and 1.9 min (72 k-points) on 16 vCPUs.", "The learned potential PET-OMat, finite-difference Hessian to precondition DFT's relaxation (12 atoms): 10 s on 4 vCPUs (Intel Xeon).", "VASP, vdW-DF-cx relaxation (12 atoms, 45 k-points, 4 steps): 3.1 min on 16 vCPUs (AMD EPYC).", "VASP, vdW-DF-cx single point with band energies (12 atoms, 72 k-points, bands at 109 k-points): 6.4 min on 16 vCPUs (Intel Xeon).", "Together these used 3.4 vCPU-hours."]}}